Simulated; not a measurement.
{"formula": "CaTcO3", "space_group": "Pnma", "property": "magnetocrystalline anisotropy and orbital moments", "method": {"name": "r²SCAN with spin–orbit coupling, in the projected form, by second variation, without the spins' canting", "program": "dft", "known_error": "On insulators with first-row d³ or high-spin d⁵ ions in our tests, it missed the measured anisotropy by up to 0.35 meV per magnetic atom. On eight of those in the DFT code, second variation missed by up to 0.13 meV, which was half of that crystal's measured value, and gave the wrong sign for one with a tiny anisotropy. r²SCAN has no unique form for spins that can tilt. On 60 random magnets with small cells, in the DFT code but with older PAW data and coarser k-meshes, the spin–orbit part in its multicollinear form, which we trust less, differed from the projected form's by a median of 21%, and had the other sign for 6."}, "notes": ["In the calculated order, spins are opposed in all of the Tc–Tc pairs at 3.87 Å and in none at 5.40 Å. The real crystal's pattern can be another.", "With 4d and 5d ions we have set three insulators against measurements, whose sizes are uncertain by a factor of two or three. For SrRu₂O₆ and NaOsO₃ r²SCAN gave the measured easy axis, but a smaller size, by up to about five times, or fifteen with canting left out. For (NH₄)₂ReF₆, with rubidium standing in for its ammonium, it gave about twice the size that a powder's susceptibility suggests, and the other sign.", "The anisotropy is for 0 K, and includes the dipolar energy. We haven't tested the orbital moments against measurements.", "The remaining notes are on the crystal's structure and ground state.", "r²SCAN can choose the wrong magnetic order, or give one to a crystal that really has none."], "caution": "Some of these results are doubtful; see the notes after them.", "values": {"anisotropy_constant_MJ_per_m3": 0.056, "anisotropy_energy_meV_per_magnetic_atom": 0.02, "easy_axis": "c", "hard_axis": "a", "direction_is_clear_of_the_known_error": false, "orbital_moments_μB": {"spins along c": {"Tc": -0.038}, "spins along b": {"Tc": -0.038}}}, "structure": {"cell": {"a": 5.559, "b": 7.723, "c": 5.397}, "sites": [["Ca", "4c", 0.0539, 0.25, 0.4869], ["Tc", "4a", 0, 0, 0], ["O", "4c", 0.4728, 0.25, 0.5925], ["O", "8d", 0.2041, 0.5476, 0.7007]], "relaxed_in": "r²SCAN", "starting_structure": "a measured one from the Crystallography Open Database"}, "ground_state": {"method": "r²SCAN", "program": "dft", "energy_above_hull_meV_per_atom": 0, "magnetic_order": "antiferromagnetic"}, "notes_on_the_results": {"notes": ["Spin–orbit coupling is added to the collinear state by second variation. In r²SCAN the spin moments within atomic spheres are Tc ±1.54 μB. Without spin–orbit coupling, and on a rough k-mesh, the gap is about 1.4 eV.", "The easiest direction comes out as c. Spins along b cost 0.0202 meV per magnetic atom more, and along a, the hardest, 0.0493. The barrier between the first two is K = 0.056 MJ/m³, to within about 0.018 from the k-points and their smearing. K is less than semilocal functionals usually miss by in an insulator, so which direction is easier isn't settled.", "In meV per magnetic atom, the energy along b less that along c is made of +0.0198 from spin–orbit coupling in second variation and +0.0004 from the dipolar fields between the atoms (without a sample's shape). Half the change in each element's spin–orbit energy is Ca −0.0007, Tc +0.0208, O +0.0019. That splits what two elements cause together equally between them, and would add up to the first part if second order were exact.", "Orbital moments are means over a site's atoms, projected on orthogonalised (Löwdin) atomic orbitals, in second variation, and positive where parallel to the atom's spin.", "The dipolar part is summed over the spin density of the run without spin–orbit coupling. It leaves out each atom's field on itself, taking an atom to be all the points that lie nearest to it. With touching spheres as the atoms, it would be +0.0007 meV per magnetic atom, in place of +0.0004.", "In its projected form, r²SCAN sees the spin density only along the direction that is being tested, so a tilt of the spins away from that direction has no exchange field. Symmetry lets the spins cant when they lie along some of these directions. The projected form leaves out the energy of that canting, which can exceed the whole anisotropy, and reverse its sign. Second variation in the multicollinear form, which includes canting but can also give an ion a false anisotropy, above all one of spin ½, would make the whole energy along b less that along c +0.082 meV per magnetic atom, in place of +0.020.", "The finest k-mesh has 432 points, with a smearing of 0.05 eV. The directions are compared by their free energies at that smearing. The PAW data and the cutoff, of 594 eV, are the defaults of the DFT code.", "The remaining notes are on the crystal's structure and ground state.", "Without a U, the gap in r²SCAN of a compound with moments on an open d shell can be several times too narrow."]}, "run_times": {"this_property": ["r²SCAN single point (20 atoms, 54 k-points, spin-polarised): 38 s on 4 vCPUs (Intel Xeon).", "NumPy and SciPy, dipolar sum over the spin density: 22 s on 4 vCPUs (Intel Xeon).", "r²SCAN single point with force-theorem magnetic anisotropy, continued from the converged state, 2 runs (20 atoms, 54 k-points, 432-point k-mesh for the non-self-consistent bands, spin-polarised): 5.9 to 7.2 min each on 4 vCPUs (Intel Xeon).", "Together these used 56 vCPU-minutes."]}}